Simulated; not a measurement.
{"film": "amorphous In–Ga–Zn oxide (In:Ga:Zn = 3:1:2)", "defect": "one added H", "method": "Plane-wave PAW DFT in VASP 6.6.1, with the potentials In_d, Ga_d_GW, Zn, O and H, at 450 eV, in a periodic amorphous cell of about 72 metal atoms, made self-consistent at the one k-point (¼, ¼, ¼). Each run begins with a rough one in PBEsol, which in a charged cell gives a BRMIX warning, as it starts from neutral atoms. Every run is a single point at a structure that r²SCAN relaxed in our DFT code, in a cell that a learned potential had quenched. A defect's structure is a minimum from a search about one site. It needn't be the lowest there, nor its charge the stable one. The cell has one defect for about 100 O, and a uniform background cancels any charge. Its O are matched to the perfect film's by the least movement, which also names any vacant site, and a distance from the defect is from the nearest of that site and its H. r²SCAN and LAK are meta-GGAs, and HSE06 is a screened hybrid. A shift is a core electron's binding energy, as XPS sees it, less its element's mean in the perfect cell. An initial-state shift has no hole, and is that of the depth of r²SCAN's 1s level, for the metals too. A shift with the hole comes from the cost in total energy of taking an electron from one atom's O 1s, In 3d, Ga 2p or Zn 2p shell and out of the cell, while the valence electrons relax, without spin, and the atoms and the other core electrons are held. That cost less the 1s level's depth is set against its mean over eight O, or two atoms of that metal, drawn at random from the perfect cell, and the difference is added to the initial-state shift. A defect's cell is aligned with the perfect one on the levels of the half of the atoms that lie furthest from the defect. The atoms described are any hydroxyl's O, the nearest metal to any H on metal and, where electrons are trapped, the nearby metal or pair of metals whose spheres gain most s electrons in r²SCAN. Beside an H, those must also match the metals that hold the electrons in our DFT code. If that leaves no O or no metal, the most changed one is added, which is that within 4 Å whose 1s level the defect moves most, up or down. In, Ga and Zn count as bonded to O within 2.65, 2.35 and 2.5 Å, and to H within 2.45, 2.2 and 2.25, and H to O within 1.3.", "film's_making": "The film is modelled by 7 cubic, periodic and stoichiometric cells of 168 atoms, with no surface and no hydrogen of their own. A learned potential cooled each from a melt, at 10 K/ps from 1,900 to 700 K, at no pressure. 1 more of this film's cells was dropped for beginning to crystallise. r²SCAN relaxed the cells to zero pressure, though a cube keeps a shear stress of about 1 GPa, and aged them: it put a vacancy (neutral, and +2) or a proton at each O, or a hydride beside each metal atom, relaxed, undid that and relaxed again, and kept any form that was over 0.04 eV lower with no O–O or metal–metal bond. A wider search can still find lower ones. A sputtered or ALD film isn't made so, and its structure may differ.", "known_errors": "An initial-state shift can have the wrong sign beside a defect: in our first 450 or so defects, r²SCAN's hole added 0.4 to 1.0 eV at a hydroxyl, and took 0.3 to 1.0 eV from a metal with trapped electrons, 0.2 ± 0.1 from a hydride's metal and 0.1 ± 0.2 from an O beside a vacancy. Beside a charged defect that was alone, with no free carriers, the shifts would be roughly 0.2 eV higher for each positive charge and lower for each negative one, which can be 100% of them, and that isn't added. The few drawn atoms leave the zero of the shifts with a hole unsure by about 0.04 eV, or 8% of a shift of 0.5 eV. In five defects' cells, a cutoff of 600 eV or four k-points moved r²SCAN's shifts by at most 0.01 eV, or 2% of their mean size. Between gases, such shifts were within about 5% of those of PySCF with all electrons, though each metal had only two or three gases. No larger cell was tried, and no second code has repeated a film.", "lab_check": "Against hydroxyls' measured O 1s shifts in eight crystalline hydroxides and oxyhydroxides, r²SCAN's were 14% (0.16 eV) off on average, mostly too small, which passes our bar of 25%. LAK's and HSE06's were 12% off. In amorphous InGaZnO₄, ZnGa₂O₄ and ZnAl₂O₄, seven separations of O 1s from a metal's line, less the same in that metal's own oxide, were 92% (0.23 eV) off in r²SCAN, which misses that bar, though the sources themselves scatter by 0.1 to 0.3 eV. The shifts of metal–metal bonds in GaSe and InSe had the right sign and were 33% too small, but are too few for a test. No shift at a vacancy or a hydride was checked.", "series": "XPS shifts: added H atoms in amorphous In–Ga–Zn oxide (In:Ga:Zn = 3:1:2)", "cell": {"name": "cell 4, site 155", "atoms_with_no_defect": "In36 Ga12 Zn24 O96", "side_Å": 12.93, "film's_density_g/cm³": 6.19}, "charge": "+1", "hydrogen_is": "a hydroxyl", "atoms_within_4_Å_of_the_defect_or_described_below,_by_their_numbers_in_this_cell,_xyz_in_Å": "H 168: 0.00 0.00 0.00; O 96: -0.52 0.77 0.36; O 132: 0.85 -1.27 -0.70; O 82: 2.22 0.64 1.11; In 34: -0.51 2.16 -1.35; In 25: -2.25 -0.22 1.35; O 164: -1.30 -2.20 0.75; In 12: 0.48 1.35 2.31; O 95: -0.74 0.53 -2.61; Ga 47: 1.57 -0.48 -2.28; Ga 45: -0.17 -2.86 -0.68; O 124: -0.77 -0.31 2.90; In 15: 2.66 -1.38 0.62; O 91: 1.77 1.35 -2.23; Zn 51: -0.13 -2.20 2.26; O 123: -3.27 0.03 -0.56; O 92: 1.06 3.14 -0.27; In 10: -2.39 -0.73 -2.34; In 13: 2.79 2.08 -0.49; O 156: -1.61 -2.70 -1.93; O 150: 1.80 -2.41 2.27; O 104: 3.29 -1.11 -1.58; O 72: -2.51 2.92 -0.66; O 115: -0.73 2.97 2.44; Zn 63: -2.23 3.08 1.22", "atoms": [{"line": "O 1s of atom 96", "is": "a hydroxyl's O", "neighbours_(and_how_many_O_each_metal_has)": "In at 2.20 Å (6 O), In at 2.23 Å (6 O), In at 2.27 Å (5 O); H at 0.999 Å", "from_the_defect_Å": 1.0, "in_the_perfect_film": "In at 2.08 Å (6 O), In at 2.10 Å (5 O), In at 2.10 Å (5 O)", "moved_from_there_Å": 0.37, "initial-state_shift_in_r²SCAN_eV": 0.78, "of_which_the_change_from_the_perfect_film_eV": 1.46, "shift_with_the_hole_eV": {"r²SCAN": 1.34, "LAK": 1.47, "HSE06": 1.35}}, {"line": "Zn 2p of atom 63", "is": "the most changed metal within 4 Å", "neighbours": "O at 1.90, 1.93, 1.98 and 2.00 Å; nearest metal In at 2.74 Å", "from_the_defect_Å": 3.99, "in_the_perfect_film": "O at 1.96, 1.97, 2.02, 2.18 and 2.21 Å; nearest metal In at 2.77 Å", "moved_from_there_Å": 0.39, "initial-state_shift_in_r²SCAN_eV": -0.4, "of_which_the_change_from_the_perfect_film_eV": 0.3, "shift_with_the_hole_eV": {"r²SCAN": -0.49, "LAK": -0.53, "HSE06": -0.52}}], "other_atoms_within_4_Å": {"columns": "the atom (and its neighbours), its distance from the defect in Å, its initial-state shift in r²SCAN, and the change in that from the perfect film, in eV", "rows": ["O 132 (InGa2) 1.68 0.42 0.14", "O 82 (In3Zn) 2.57 0.38 0.19", "In 34 (6 O) 2.60 0.14 0.17", "In 25 (6 O, was 5 O) 2.64 -0.10 0.04", "O 164 (InGaZn2) 2.66 0.43 -0.40", "In 12 (5 O) 2.72 0.25 0.22", "O 95 (In3, was In3Ga) 2.76 -0.11 -0.10", "Ga 47 (4 O, was 5 O) 2.81 0.41 0.01", "Ga 45 (5 O, was 4 O) 2.94 0.31 -0.05", "O 124 (In3Zn) 3.01 0.34 -0.27", "In 15 (6 O) 3.06 0.14 0.12", "O 91 (In2GaZn) 3.15 0.45 0.11", "Zn 51 (4 O) 3.16 0.27 0.03", "O 123 (In3Ga) 3.32 0.36 -0.15", "O 92 (In3) 3.32 0.09 0.20", "In 10 (5 O, was 6 O) 3.42 0.19 0.00", "In 13 (5 O) 3.52 0.12 0.14", "O 156 (In2GaZn) 3.68 0.26 -0.01", "O 150 (In2Zn2) 3.77 0.28 0.17", "O 104 (In3Ga) 3.81 0.48 0.11", "O 72 (In2GaZn) 3.91 0.20 0.43", "O 115 (In2Zn) 3.91 -0.43 0.27"]}, "initial-state_shifts_in_r²SCAN_of_the_cell's_95_O_other_than_a_hydroxyl's": {"mean_change_from_the_perfect_film_of_the_13_within_4_Å_eV": 0.05, "greatest_eV": {"here": 1.14, "at_the_same_sites_in_the_perfect_film": 1.11}, "number_over_+0.8_eV": {"here": 1, "at_the_same_sites_in_the_perfect_film": 3}}, "rough_addition_to_the_shifts_beside_the_defect_if_it_were_alone,_with_no_background_or_free_carriers,_as_a_point_charge_in_the_film's_calculated_static_permittivity_eV": 0.19, "mean_seconds_for_one_hole_on_16_vCPUs,_with_the_last_two_starting_from_r²SCAN's_orbitals": {"the start in PBEsol": 210, "r²SCAN": 335, "LAK": 388, "HSE06": 2423}, "run_times": ["r²SCAN ground state, with core levels and field gradients, in VASP, 2 runs (168 to 169 atoms): 422 to 1,009 s each on 16 vCPUs (Intel Xeon).", "single points with a core hole in r²SCAN, then LAK, then HSE06, in VASP, 2 runs (169 atoms): 2,736 to 3,978 s each on 16 vCPUs (AMD EPYC, Intel Xeon).", "LAK ground state, with core levels and field gradients, in VASP (169 atoms): 900 s on 16 vCPUs (AMD EPYC).", "HSE06 ground state, with core levels and field gradients, in VASP (169 atoms): 3,059 s on 16 vCPUs (Intel Xeon)."]}